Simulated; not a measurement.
{"formula": "NbNi3Pt4", "space_group": "I4/mmm", "property": "magnetic moments under pressure", "method": {"name": "r²SCAN, from cells of slightly less and more volume with the shape and atoms relaxed, at 0 K", "program": "dft", "known_error": "In our tests of r²SCAN on three strongly magnetic metals, the net moment's fall with pressure was within 12% of the measured one in two of them, but three times too small in YFe₂, and in 29 crystals whose d ln m/d ln V was 1 or more, another meta-GGA found no magnetic order in half, and typically differed by a factor of two in the rest."}, "notes": ["The values leave out spin–orbit coupling.", "The remaining notes are on the crystal's structure and ground state.", "r²SCAN can give a metal moments that are too large, or that the real one lacks, and can choose the wrong order."], "caution": "The crystal's structure or ground state is in some doubt; see the notes after the results.", "values": {"log_moment_slope_with_log_volume": 2.32, "hydrostatic_bulk_modulus_GPa": 233}, "structure": {"cell": {"a": 3.864, "c": 14.843}, "sites": [["Nb", "2a", 0, 0, 0], ["Ni", "2b", 0, 0, 0.5], ["Ni", "4e", 0, 0, 0.2533], ["Pt", "8g", 0, 0.5, 0.1272]], "relaxed_in": "r²SCAN", "starting_structure": "a calculated one from the Alexandria database"}, "ground_state": {"method": "r²SCAN", "program": "dft", "energy_above_hull_meV_per_atom": 41, "magnetic_order": "antiferromagnetic", "kind_of_order_is_decided_in_this_method": false}, "notes_on_the_results": {"notes": ["With 2% less and more volume (steps of 0.02 in ln V), and the shape and atoms relaxed, in the same magnetic order, the pressure changes by +4.92 and −4.42 GPa, which is a bulk modulus of 233 GPa. Each 1% of volume changes a by 0.31% and c by 0.37%.", "The integral of the spin density's size, which is 0.31 μB per atom, changes by −4.84% when squeezed and by +4.44% when stretched, so d ln m/d ln V is 2.32.", "The remaining notes are on the crystal's structure and ground state.", "The magnetic order is undecided, since the lowest states are too close to rank with confidence.", "In its magnetic order, a distortion strains the crystal by up to 0.3%, which is averaged out in the structure that is given."]}, "run_times": {"this_property": ["r²SCAN relaxation in a fixed cell, 8 runs (16 atoms, 400 k-points, spin-polarised): from 34 s (2 steps) to 74 s (3 steps) on 16 vCPUs (AMD EPYC), summing to 7.1 min."]}}